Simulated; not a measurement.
{"material": "amorphous SiO₂/largely crystalline HfO₂ with an oxide layer of 50% Lu and 50% Nb", "family": "dipole layers between amorphous silica and largely crystalline hafnia", "design": {"dopant": "Nb", "codopant": "Lu", "share": 50}, "added_cations_1e14_per_cm2": {"Lu": 3.63, "Nb": 3.63}, "method": "Learned potentials made this structure. NEP89 quenched the two films, and PET-MAD relaxed them, and then, with every mass set to 25 u, melted the middle of the stack at 5000 K, held it at 3200 K for 4.5 ps, cooled it to 1400 K in 9 ps and then to 100 K, and relaxed it. r²SCAN at 500 eV (PAW, Γ point, dipole correction) then relaxed it for up to 12 steps, towards 0.12 eV/Å. Atoms tagged 0 stayed where the potentials put them, and those tagged 2 moved as one body. The undoped stacks' and crystalline oxides' values were calculated beforehand in the DFT code, with the same PAW files. A threshold shift is the vacuum step of a blank, which is the same stack with a layer of HfO₂, less this stack's.", "check_against_measurements": "This method missed its check: for six elements, differences between mean shifts were 0.32 V off, where 0.25 was allowed and predicting no change gives 0.44. That supports a large change's direction, and not its size. The other quantities are unchecked. No measured shift was compared for Lu. No measured shift was compared for Nb.", "limits": "There is no silicon channel, gate metal or fixed charge, and the layer was put at the interface by hand. The potentials have no explicit long-range electrostatics. PET-MAD's energies favour large dipoles more than r²SCAN's do, so it probably exaggerates differences between layers. The slab's free faces can set its gap. The melt's height is fixed by an assumed volume for each oxide, which the added thickness mostly repeats.", "note": "This is one small glass. Its step scatters from glass to glass by 0.6 to 1.2 V, depending on the layer, so only the mean of many is a prediction. A state's shares are as the DFT code divides it among the atoms, and another division would give other shares.", "zero_of_the_shifts": "The blank only adds HfO₂ to HfO₂, which should shift nothing, yet its vacuum step lies 0.26 ± 0.05 V from that of the stack with no layer, for an unknown cause. So the zero of these shifts is unsure by about that much, and those from the blank were mostly more negative than the measured ones.", "threshold_shift_of_all_cells_V": {"mean": 0.104, "standard_error": 0.074, "cells": 128, "mean_from_the_stack_with_no_layer": 0.369}, "r2SCAN": {"vacuum_step_hafnia_less_silica_eV": -1.031, "slab_gap_eV": 3.165, "highest_filled_state_shares": {"Si": 0.0, "O": 0.95, "Hf": 0.05, "Nb": 0.0, "Lu": 0.0}, "lowest_empty_state_shares": {"Si": 0.01, "O": 0.31, "Hf": 0.01, "Nb": 0.68, "Lu": 0.0}, "threshold_shift_V": -0.882, "largest_force_left_eV_per_angstrom": 0.09, "dopants": {"Lu": {"effective_coordination_number": 5.73, "oxygen_bond_angstrom": 2.245, "share_of_its_oxygens_on_Si": 0.48, "share_of_its_oxygens_on_Hf": 0.67}, "Nb": {"effective_coordination_number": 4.89, "oxygen_bond_angstrom": 1.928, "share_of_its_oxygens_on_Si": 0.25, "share_of_its_oxygens_on_Hf": 0.65}}, "Si_O_Si_bridges": 40, "oxygens_on_one_Si": 16, "O_O_bonds": 0}, "structure_from_the_learned_potentials": {"cell_angstrom": [10.5, 10.5, 29.0], "elements": "Si Si O O O O Si Si O Si Si Si O O Si O O O O O Si Si Si O Si Si O O Si Si O Si O O O O O Si Si O O O O O O O O O O O Si O Si O O O Si O O O Si O O O O O O O O Si Si O O O O O O O O Hf Hf O Hf Hf O O Hf O O Hf Hf O O O Hf O O O O O O O Hf O O Hf Hf Hf Hf O O Hf Hf O O O Hf Hf O O O O O O Hf O O Hf Hf O O O O Hf O O Hf O O O Hf O Hf O O O Nb Lu O Nb O O O O O Nb O Lu O O Lu O O Nb O O Lu O", "tags": "010100010111011111010101011000001110111100011011101101011010000110011010122222112222222112211212121211111112222112212221112122121212211111221111111111111111111111111111", "positions_angstrom": [[0.085, 1.847, 6.073], [1.081, 8.198, 9.097], [5.733, 1.923, 8.736], [10.473, 0.877, 11.363], [9.48, 2.924, 5.442], [9.494, 8.159, 6.013], [8.336, 3.964, 6.069], [2.524, 8.98, 11.665], [6.788, 7.422, 5.783], [3.257, 1.069, 12.972], [6.972, 1.705, 9.74], [5.948, 7.346, 16.728], [6.843, 3.628, 5.494], [2.893, 5.039, 11.781], [5.094, 7.651, 10.99], [3.632, 2.444, 12.169], [5.724, 6.225, 11.345], [1.546, 8.373, 12.801], [8.656, 5.58, 5.964], [7.471, 7.145, 13.176], [0.212, 9.227, 6.364], [10.375, 2.464, 11.246], [4.4, 2.756, 8.34], [9.244, 2.909, 12.355], [8.275, 7.118, 6.445], [8.709, 7.394, 9.598], [1.702, 9.088, 10.297], [4.267, 8.167, 5.002], [3.259, 9.254, 5.752], [3.869, 7.798, 8.12], [1.657, 8.867, 5.641], [5.261, 3.991, 5.755], [3.5, 5.818, 14.453], [8.196, 6.263, 10.649], [0.901, 9.725, 16.839], [4.216, 2.88, 5.13], [3.604, 7.701, 11.733], [2.22, 8.762, 16.645], [7.246, 6.123, 11.996], [3.57, 3.326, 9.674], [1.594, 2.156, 5.524], [10.28, 0.24, 5.877], [2.362, 7.375, 8.548], [4.8, 7.938, 9.435], [7.418, 6.996, 16.113], [8.092, 7.309, 8.065], [8.332, 1.482, 8.913], [3.341, 10.331, 11.893], [7.115, 3.025, 10.679], [3.715, 9.208, 7.322], [7.656, 3.166, 12.202], [8.28, 8.825, 10.239], [5.203, 6.975, 5.681], [7.37, 4.669, 12.696], [8.313, 3.641, 7.649], [5.994, 8.804, 11.634], [7.394, 9.611, 11.365], [0.012, 2.103, 7.674], [10.344, 7.262, 9.56], [4.516, 6.73, 7.12], [3.172, 1.799, 5.801], [5.078, 5.465, 5.055], [3.427, 1.845, 7.412], [1.338, 3.132, 11.364], [9.894, 3.302, 9.905], [3.462, 0.288, 5.244], [4.916, 3.97, 7.367], [5.924, 8.318, 18.068], [6.799, 0.454, 10.716], [9.313, 2.744, 8.543], [2.886, 3.48, 11.171], [0.502, 9.185, 7.982], [0.615, 2.466, 20.146], [4.382, 4.307, 22.186], [1.905, 2.552, 23.943], [4.714, 6.057, 23.997], [9.964, 2.55, 23.998], [1.905, 6.054, 23.944], [10.206, 2.123, 16.962], [6.874, 4.475, 19.91], [3.271, 9.554, 22.47], [7.154, 9.555, 23.942], [5.859, 7.803, 23.572], [0.608, 4.299, 23.573], [4.382, 0.805, 22.186], [1.854, 7.804, 21.985], [0.607, 7.8, 23.572], [3.26, 4.052, 18.124], [5.286, 5.876, 16.834], [0.61, 0.8, 23.573], [8.522, 9.553, 22.47], [5.458, 8.462, 15.634], [3.075, 5.944, 20.38], [9.634, 0.801, 22.185], [4.085, 2.201, 18.624], [7.104, 7.8, 21.985], [10.006, 0.771, 14.773], [1.905, 9.552, 23.943], [6.737, 2.2, 13.126], [7.156, 6.055, 23.945], [0.097, 7.354, 17.287], [7.786, 9.642, 20.201], [3.691, 4.515, 16.107], [3.112, 2.626, 20.37], [5.342, 3.865, 15.175], [9.81, 9.189, 18.074], [1.868, 4.336, 19.813], [3.27, 6.056, 22.471], [5.857, 0.803, 23.573], [4.713, 9.553, 23.997], [7.152, 2.552, 23.942], [5.163, 10.16, 16.862], [9.628, 5.899, 18.433], [9.965, 6.051, 23.995], [1.854, 4.303, 21.987], [2.407, 1.127, 18.252], [8.521, 2.55, 22.471], [8.521, 6.051, 22.47], [4.711, 2.556, 23.998], [4.835, 1.772, 16.684], [0.709, 6.186, 19.67], [8.548, 7.664, 18.573], [9.632, 4.299, 22.186], [5.304, 0.364, 18.806], [3.271, 2.555, 22.47], [7.104, 0.802, 21.986], [8.331, 2.632, 20.324], [5.856, 4.304, 23.574], [8.628, 1.136, 16.121], [7.101, 4.304, 21.987], [8.388, 5.963, 20.33], [1.854, 0.805, 21.985], [9.632, 7.802, 22.183], [7.036, 7.7, 19.828], [3.285, 9.936, 16.215], [10.125, 0.567, 19.005], [6.969, 0.986, 19.79], [3.0, 9.572, 20.392], [4.383, 7.805, 22.184], [9.964, 9.55, 23.997], [1.5, 0.479, 19.915], [7.961, 1.48, 18.126], [2.16, 7.722, 19.837], [2.412, 3.22, 15.586], [9.518, 5.433, 16.105], [2.778, 7.992, 17.945], [9.723, 2.47, 18.819], [7.53, 8.668, 14.612], [0.82, 5.852, 13.79], [2.448, 6.335, 13.107], [5.781, 2.784, 19.663], [7.605, 2.77, 15.532], [0.614, 9.036, 19.699], [6.626, 0.347, 15.496], [9.692, 8.186, 14.542], [0.054, 6.847, 15.382], [0.213, 4.137, 18.465], [1.508, 1.298, 15.908], [1.862, 0.854, 13.739], [7.965, 4.52, 18.157], [7.334, 4.83, 16.1], [1.899, 7.642, 15.477], [4.463, 0.991, 14.044], [5.856, 2.058, 14.803], [8.538, 9.671, 16.616], [5.841, 6.094, 19.791], [10.422, 10.179, 13.083], [8.212, 9.824, 12.743]]}, "structure_after_r2SCAN": {"cell_angstrom": [10.5, 10.5, 29.0], "elements": "Si Si O O O O Si Si O Si Si Si O O Si O O O O O Si Si Si O Si Si O O Si Si O Si O O O O O Si Si O O O O O O O O O O O Si O Si O O O Si O O O Si O O O O O O O O Si Si O O O O O O O O Hf Hf O Hf Hf O O Hf O O Hf Hf O O O Hf O O O O O O O Hf O O Hf Hf Hf Hf O O Hf Hf O O O Hf Hf O O O O O O Hf O O Hf Hf O O O O Hf O O Hf O O O Hf O Hf O O O Nb Lu O Nb O O O O O Nb O Lu O O Lu O O Nb O O Lu O", "tags": "010100010111011111010101011000001110111100011011101101011010000110011010122222112222222112211212121211111112222112212221112122121212211111221111111111111111111111111111", "positions_angstrom": [[0.085, 1.847, 6.073], [1.096, 8.215, 9.094], [5.733, 1.923, 8.736], [10.546, 0.963, 11.286], [9.48, 2.924, 5.442], [9.494, 8.159, 6.013], [8.336, 3.964, 6.069], [2.612, 9.062, 11.592], [6.788, 7.422, 5.783], [3.392, 1.112, 12.857], [6.985, 1.741, 9.727], [6.119, 7.338, 16.645], [6.843, 3.628, 5.494], [2.998, 5.128, 11.713], [5.164, 7.682, 10.944], [3.71, 2.529, 12.116], [5.754, 6.249, 11.33], [1.646, 8.482, 12.742], [8.656, 5.58, 5.964], [7.517, 7.175, 13.152], [0.212, 9.227, 6.364], [10.447, 2.549, 11.207], [4.4, 2.756, 8.34], [9.317, 2.994, 12.31], [8.275, 7.118, 6.445], [8.736, 7.426, 9.579], [1.743, 9.134, 10.253], [4.267, 8.167, 5.002], [3.259, 9.254, 5.752], [3.869, 7.798, 8.12], [1.657, 8.867, 5.641], [5.261, 3.991, 5.755], [3.674, 5.835, 14.349], [8.217, 6.31, 10.633], [1.091, 9.721, 16.68], [4.216, 2.88, 5.13], [3.683, 7.779, 11.683], [2.407, 8.766, 16.449], [7.279, 6.158, 11.976], [3.583, 3.372, 9.639], [1.594, 2.156, 5.524], [10.28, 0.24, 5.877], [2.362, 7.375, 8.548], [4.841, 7.96, 9.398], [7.6, 7.021, 16.046], [8.092, 7.309, 8.065], [8.345, 1.481, 8.912], [3.453, 10.408, 11.738], [7.173, 3.09, 10.616], [3.715, 9.208, 7.322], [7.727, 3.216, 12.138], [8.331, 8.882, 10.17], [5.203, 6.975, 5.681], [7.421, 4.704, 12.671], [8.313, 3.641, 7.649], [6.076, 8.82, 11.581], [7.455, 9.657, 11.308], [0.012, 2.103, 7.674], [10.369, 7.276, 9.569], [4.516, 6.73, 7.12], [3.172, 1.799, 5.801], [5.078, 5.465, 5.055], [3.427, 1.845, 7.412], [1.392, 3.243, 11.352], [9.934, 3.351, 9.863], [3.462, 0.288, 5.244], [4.916, 3.97, 7.367], [6.116, 8.33, 17.972], [6.815, 0.501, 10.712], [9.313, 2.744, 8.543], [2.94, 3.566, 11.14], [0.502, 9.185, 7.982], [0.863, 2.491, 20.009], [4.654, 4.334, 22.032], [2.177, 2.579, 23.789], [4.986, 6.084, 23.843], [10.236, 2.576, 23.844], [2.177, 6.081, 23.79], [10.401, 2.157, 16.819], [7.129, 4.493, 19.766], [3.543, 9.58, 22.316], [7.426, 9.582, 23.788], [6.131, 7.83, 23.418], [0.88, 4.326, 23.419], [4.654, 0.832, 22.032], [2.126, 7.831, 21.831], [0.879, 7.827, 23.418], [3.474, 4.066, 17.993], [5.471, 5.867, 16.73], [0.882, 0.827, 23.419], [8.794, 9.58, 22.316], [5.606, 8.445, 15.552], [3.326, 5.975, 20.222], [9.906, 0.828, 22.031], [4.316, 2.224, 18.49], [7.376, 7.827, 21.831], [10.162, 0.793, 14.666], [2.177, 9.579, 23.789], [6.843, 2.199, 13.023], [7.428, 6.082, 23.791], [0.288, 7.354, 17.12], [8.044, 9.674, 20.034], [3.869, 4.537, 15.968], [3.355, 2.625, 20.221], [5.507, 3.868, 15.056], [10.031, 9.211, 17.946], [2.117, 4.369, 19.661], [3.542, 6.083, 22.316], [6.129, 0.83, 23.419], [4.985, 9.58, 23.843], [7.424, 2.579, 23.788], [5.312, 10.145, 16.752], [9.857, 5.92, 18.302], [10.237, 6.078, 23.841], [2.126, 4.33, 21.833], [2.651, 1.123, 18.099], [8.793, 2.577, 22.317], [8.793, 6.078, 22.316], [4.983, 2.583, 23.844], [5.003, 1.757, 16.547], [0.965, 6.217, 19.497], [8.788, 7.682, 18.451], [9.904, 4.326, 22.032], [5.536, 0.391, 18.676], [3.543, 2.582, 22.316], [7.376, 0.829, 21.832], [8.58, 2.665, 20.182], [6.128, 4.331, 23.42], [8.796, 1.17, 16.014], [7.374, 4.331, 21.833], [8.653, 5.971, 20.18], [2.126, 0.832, 21.831], [9.904, 7.829, 22.029], [7.275, 7.729, 19.691], [3.458, 9.948, 16.016], [10.382, 0.597, 18.858], [7.196, 1.012, 19.65], [3.269, 9.591, 20.231], [4.655, 7.832, 22.03], [10.236, 9.577, 23.843], [1.754, 0.506, 19.769], [8.192, 1.514, 18.008], [2.42, 7.752, 19.672], [2.615, 3.217, 15.469], [9.694, 5.429, 15.901], [2.994, 8.007, 17.748], [9.968, 2.495, 18.683], [7.678, 8.72, 14.562], [0.952, 5.893, 13.632], [2.595, 6.422, 13.051], [6.023, 2.816, 19.502], [7.751, 2.766, 15.399], [0.874, 9.056, 19.54], [6.782, 0.328, 15.391], [9.823, 8.226, 14.406], [0.185, 6.869, 15.217], [0.45, 4.16, 18.327], [1.684, 1.305, 15.767], [1.998, 0.876, 13.613], [8.205, 4.524, 18.003], [7.526, 4.842, 15.944], [2.059, 7.643, 15.288], [4.611, 0.991, 13.907], [5.988, 2.048, 14.709], [8.733, 9.709, 16.52], [6.105, 6.113, 19.655], [10.528, 10.206, 12.977], [8.3, 9.855, 12.67]]}, "run_times": ["melt and quench of 2 cells with the learned potential PET-MAD, 64 runs (168 atoms): 2,389 to 7,216 s each on 4 vCPUs (AMD EPYC, Intel Xeon).", "r²SCAN relaxation, 128 runs (168 atoms): 129 to 948 s each on 16 vCPUs (AMD EPYC, Intel Xeon).", "HSE06 single point, 4 runs (168 atoms): 418 to 875 s each on 16 vCPUs (AMD EPYC, Intel Xeon)."]}